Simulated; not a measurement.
{"formula": "VSb2O5", "space_group": "Pnma", "property": "lattice thermal conductivity", "of": {"temperature_K": 300}, "method": {"name": "the phonons' Boltzmann equation with three-phonon, four-phonon and isotope scattering but none by spins, and wave-like tunnelling between branches, on forces from r²SCAN+U", "program": "The DFT code, phono3py 4.13 and FourPhonon 1.3, with our own scripts for the force constants", "known_error": "In our test of r²SCAN near 300 K on 44 crystals that are bonded in three dimensions, it lay typically 13% above single crystals' measured values and 50% above polycrystals', and one in ten was off by a factor of 2. None of those was a metal or a magnet, or held hydrogen."}, "notes": ["The conductivity is a mean over directions, for the perfect lattice as it is at 0 K, whether or not that survives to this temperature.", "The force constants were fitted to the forces in 22 randomly displaced supercells, with Born charges found by perturbation theory with PBEsol+U, on the crystal as relaxed in that, with a U of 2.4 eV on V.", "The strongest bonds set the cubic forces' share, which says little of a loosely held atom.", "The carriers' medians are weighted by the heat that each mode carries, and that of the free path needn't be the product of the other two. These medians follow whichever modes still carry the heat, so more scattering can raise them.", "The carriers' speed along a direction is only its part that way, and the figures that name no direction are of the mean.", "Branches are counted from the lowest at each wavevector.", "The phonons' mesh has 147 wavevectors, and a listed mode's share of the heat is that of all its equivalent wavevectors together. The modes nearest Γ also stand for the longer waves that the mesh misses, so their shares, and those of the lowest frequencies, depend on the mesh. The four-phonon rates are sampled at random, so the lifetime and share of a mode that is scattered mostly that way can be far off.", "Tunnelling between branches is in the conductivity, and is left out of the shares of the heat and of the medians.", "An element's sites are numbered in the order in which the structure lists them.", "The heat capacity and the diffusivity too are the vibrations' alone.", "Wavevectors q are in the reciprocal axes of the conventional cell.", "The values leave out spin–orbit coupling.", "The remaining notes are on the crystal's structure and ground state.", "r²SCAN+U can choose the wrong magnetic order, or give one to a crystal that really has none.", "A U can give moments to a compound with one d electron that really has none, as it does the metal SrVO₃, and VO₂, whose ions really pair."], "caution": "Some of these results are doubtful; see the notes after them.", "values": {"conductivity_W_per_m_K": 2.6, "conductivity_by_axis_W_per_m_K": {"a": 5.0, "b": 1.8, "c": 0.96}, "isotopically_pure_conductivity_W_per_m_K": 2.6, "conductivity_in_100_nm_grains_W_per_m_K": 2.1, "conductivity_by_axis_within_one_100_nm_grain_W_per_m_K": {"a": 4.0, "b": 1.5, "c": 0.82}, "frequency_below_which_heat_is_carried_in_100_nm_grains_cm-1": {"50%": 63, "90%": 326}, "percent_of_heat_by_the_lowest_three_branches_in_100_nm_grains": 29, "lattice_thermal_diffusivity_mm2_per_s": 1.2, "isochoric_heat_capacity_MJ_per_m3_K": 2.11, "heat_carriers": {"median_free_path_nm": 12, "median_speed_km_per_s": 2.0, "median_lifetime_ps": 6.5, "percent_of_heat_capacity_that_carries_half_the_heat": 2.1}, "heat_carriers_along_the_best_direction": {"median_speed_km_per_s": 1.8, "median_lifetime_ps": 5.9, "percent_of_heat_capacity_that_carries_half_the_heat": 2.0}, "heat_carriers_along_the_worst_direction": {"median_speed_km_per_s": 1.0, "median_lifetime_ps": 7.6, "percent_of_heat_capacity_that_carries_half_the_heat": 0.72}, "frequency_below_which_heat_is_carried_cm-1": {"50%": 51, "90%": 307}, "percent_of_heat_by_frequency_cm-1": {"0 to 50": 49, "50 to 100": 18, "100 to 150": 5, "150 to 200": 5, "200 to 250": 8, "250 to 300": 4, "300 to 350": 3, "350 to 400": 2, "400 to 450": 1, "over 450": 4}, "percent_of_heat_by_branch": {"1": 14, "2": 12, "3": 8, "4": 7, "5": 11, "6": 3, "7 to 96": 44}, "modes_that_carry_the_most_heat": [{"branch": 5, "at": "q = (1/7, 0, 0)", "equivalent_wavevectors": 2, "frequency_cm-1": 38, "speed_km_per_s": 3.7, "lifetime_ps": 31, "percent_of_heat": 4.3}, {"branch": 2, "at": "q = (1/7, 0, 0)", "equivalent_wavevectors": 2, "frequency_cm-1": 24, "speed_km_per_s": 2.5, "lifetime_ps": 46, "percent_of_heat": 2.9}, {"branch": 5, "at": "q = (1/7, 0, 1/7)", "equivalent_wavevectors": 4, "frequency_cm-1": 45, "speed_km_per_s": 3.0, "lifetime_ps": 18, "percent_of_heat": 2.9}, {"branch": 1, "at": "q = (1/7, 0, 0)", "equivalent_wavevectors": 2, "frequency_cm-1": 20, "speed_km_per_s": 2.3, "lifetime_ps": 54, "percent_of_heat": 2.8}, {"branch": 4, "at": "q = (0, 1/3, 0)", "equivalent_wavevectors": 2, "frequency_cm-1": 26, "speed_km_per_s": 3.9, "lifetime_ps": 21, "percent_of_heat": 2.1}, {"branch": 3, "at": "q = (1/7, 1/3, 1/7)", "equivalent_wavevectors": 8, "frequency_cm-1": 34, "speed_km_per_s": 2.4, "lifetime_ps": 12, "percent_of_heat": 2.0}, {"branch": 3, "at": "q = (1/7, 1/3, 0)", "equivalent_wavevectors": 4, "frequency_cm-1": 32, "speed_km_per_s": 2.7, "lifetime_ps": 16, "percent_of_heat": 1.8}, {"branch": 1, "at": "q = (1/7, 1/3, 0)", "equivalent_wavevectors": 4, "frequency_cm-1": 22, "speed_km_per_s": 2.1, "lifetime_ps": 24, "percent_of_heat": 1.8}], "heat_capacity_weighted_anharmonic_linewidth_percent_of_frequency": 2.3, "cubic_forces_at_classical_thermal_displacements_percent_of_harmonic": 15, "four_phonon_percent_of_heat_carrying_phonons_scattering": 17, "tunnelling_percent_of_conductivity": 10}, "structure": {"cell": {"a": 5.511, "b": 17.935, "c": 4.875}, "sites": [["V", "4c", 0.1723, 0.25, 0.1208], ["Sb", "8d", 0.1777, 0.5891, 0.9678], ["O", "4c", 0.1586, 0.25, 0.7936], ["O", "8d", 0.0763, 0.6787, 0.7426], ["O", "8d", 0.1342, 0.0439, 0.1604]], "relaxed_in": "r²SCAN+U (U = 1 eV on V)", "starting_structure": "a measured one from the Crystallography Open Database"}, "ground_state": {"method": "r²SCAN+U", "program": "dft", "energy_above_hull_meV_per_atom": 15, "magnetic_order": "antiferromagnetic"}, "notes_on_the_results": {"notes": ["The forces are those of the antiferromagnetic state that was calculated, at 0 K. Its spins or orbitals then have less symmetry than the crystal, so the fit averages the force constants over their domains, and misses the harmonic forces by 0.3%. Heat that the spins carry is left out, and so is their scattering of phonons. That scattering would lower the lattice's part, above all where the spins are disordered. In our test at 300 K, MnF₂, MnO and MnTe, and NiO and Fe₂O₃ with a U, came out at 0.7 to 1.4 times their measured conductivities, but Cr₂O₃ at 3.4 times.", "The conductivity would be 25% higher without four-phonon scattering, and 3% lower in the relaxation-time approximation.", "Our own correction for the longest sound waves, which phono3py's mesh samples poorly, gives 11% of the conductivity.", "The grains' walls are taken to scatter every phonon. The conductivity in grains includes 0.27 W/(m K) of tunnelling, which was calculated again with the walls' scattering added to the modes' widths. The values by axis within one grain include tunnelling.", "Tunnelling isn't calculated again for the mean values without four-phonon scattering and with one isotope of each element, but is held at 0.27 W/(m K).", "By the fitted force constants, the lowest optical mode at Γ is 27 cm⁻¹, moving the atoms mostly along c, with 76% of its kinetic energy on Sb and 22% on O (14% on O3); and the lowest mode of the waves that double the cell, at q = (0, 1/2, 0), is 14 cm⁻¹, moving the atoms mostly along c, with 66% of its kinetic energy on Sb, 22% on O and 12% on V. Under 40 cm⁻¹ the fit can be off by tens of cm⁻¹, and can hide a weak instability. A mode can be low because its atoms are heavy, so these shares needn't show which atom is held most loosely.", "In its harmonic spectrum, by frozen waves, a mode at Γ or on the zone's boundary is too soft, beside the calculation's noise, to be sure of its frequency or that it's real."]}, "run_times": {"this_property": ["Drawing of randomly displaced supercells: 6 s on 4 vCPUs (AMD EPYC).", "r²SCAN+U single point, 26 runs (spin-polarised): from 79 s (192 atoms, 2 k-points) to 5.1 min (320 atoms, 2 k-points) on 16 vCPUs (AMD EPYC), summing to 77 min.", "PBEsol+U single point, 3 runs (64 atoms, spin-polarised): from 16 s (12 k-points) to 54 s (48 k-points) on 16 vCPUs (AMD EPYC), summing to 89 s.", "PBEsol+U search for the lowest filling of the orbitals (64 atoms, 9 k-points, spin-polarised, light settings): 15 s on 16 vCPUs (AMD EPYC).", "PBEsol+U relaxation (64 atoms, 12 k-points, spin-polarised, 10 steps): 48 s on 16 vCPUs (AMD EPYC).", "PBEsol+U single point with band energies, 2 runs (64 atoms, 48 k-points, spin-polarised): 73 s (bands at 30 k-points) and 1.7 min (bands at 35 k-points) on 16 vCPUs (AMD EPYC).", "PBEsol+U DFPT permittivity and Born charges with their ground state (64 atoms, 18 k-points, further k-points of its own for the field's response, spin-polarised): 3.5 min on 16 vCPUs (AMD EPYC).", "phono3py and FourPhonon, phonon Boltzmann transport with three-phonon scattering and randomly sampled four-phonon processes, after a fit of force constants to given forces (32 atoms, 147 three-phonon q-points): 8.1 min on 16 vCPUs (AMD EPYC).", "Together these used 25 vCPU-hours."]}}